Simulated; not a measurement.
{"formula": "Ga2S3", "space_group": "Cm", "property": "lattice thermal conductivity", "of": {"temperature_K": 600}, "method": {"name": "the phonons' Boltzmann equation with three-phonon, four-phonon and isotope scattering, and wave-like tunnelling between branches, on forces from r²SCAN+rVV10", "program": "The DFT code, phono3py 4.13 and FourPhonon 1.3, with our own scripts for the force constants", "known_error": "In our test of r²SCAN near 300 K on 44 crystals that are bonded in three dimensions, it lay typically 13% above single crystals' measured values and 50% above polycrystals', and one in ten was off by a factor of 2."}, "notes": ["The conductivity is a mean over directions, for the perfect lattice as it is at 0 K, whether or not that survives to this temperature.", "The force constants were fitted to the forces in 142 randomly displaced supercells, with Born charges found by perturbation theory with r²SCAN.", "The strongest bonds set the cubic forces' share, which says little of a loosely held atom.", "The carriers' medians are weighted by the heat that each mode carries, and that of the free path needn't be the product of the other two. These medians follow whichever modes still carry the heat, so more scattering can raise them.", "The carriers' speed along a direction is only its part that way, and the figures that name no direction are of the mean.", "Branches are counted from the lowest at each wavevector.", "The phonons' mesh has 1,190 wavevectors, and a listed mode's share of the heat is that of all its equivalent wavevectors together. The modes nearest Γ also stand for the longer waves that the mesh misses, so their shares, and those of the lowest frequencies, depend on the mesh. The four-phonon rates are sampled at random, so the lifetime and share of a mode that is scattered mostly that way can be far off.", "Tunnelling between branches is in the conductivity, and is left out of the shares of the heat and of the medians.", "An element's sites are numbered in the order in which the structure lists them.", "Wavevectors q are in the reciprocal axes of the conventional cell.", "The remaining notes are on the crystal's structure and ground state.", "The gap in r²SCAN+rVV10 is typically 20 to 30% too narrow, by our tests."], "caution": "The crystal's structure or ground state is in some doubt; see the notes after the results.", "values": {"conductivity_W_per_m_K": 3.9, "conductivity_by_axis_W_per_m_K": {"a": 1.8, "b": 7.2, "c": 2.3}, "principal_conductivities_W_per_m_K": [1.8, 2.6, 7.2], "isotopically_pure_conductivity_W_per_m_K": 3.9, "conductivity_in_100_nm_grains_W_per_m_K": 2.7, "conductivity_by_axis_within_one_100_nm_grain_W_per_m_K": {"a": 1.1, "b": 5.5, "c": 1.4}, "frequency_below_which_heat_is_carried_in_100_nm_grains_cm-1": {"50%": 61, "90%": 128}, "percent_of_heat_by_the_lowest_three_branches_in_100_nm_grains": 63, "lattice_thermal_diffusivity_mm2_per_s": 2.3, "isochoric_heat_capacity_MJ_per_m3_K": 1.71, "heat_carriers": {"median_free_path_nm": 30, "median_speed_km_per_s": 2.3, "median_lifetime_ps": 12, "percent_of_heat_capacity_that_carries_half_the_heat": 1.5}, "heat_carriers_along_the_best_direction": {"median_speed_km_per_s": 2.1, "median_lifetime_ps": 8.3, "percent_of_heat_capacity_that_carries_half_the_heat": 2.0}, "heat_carriers_along_the_worst_direction": {"median_speed_km_per_s": 1.5, "median_lifetime_ps": 23, "percent_of_heat_capacity_that_carries_half_the_heat": 0.21}, "frequency_below_which_heat_is_carried_cm-1": {"50%": 45, "90%": 118}, "percent_of_heat_by_frequency_cm-1": {"0 to 20": 15, "20 to 40": 28, "40 to 60": 19, "60 to 80": 12, "80 to 100": 9, "100 to 120": 7, "120 to 140": 5, "over 140": 4}, "percent_of_heat_by_branch": {"1": 26, "2": 25, "3": 23, "4": 3, "5": 3, "6": 3, "7 to 30": 17}, "modes_that_carry_the_most_heat": [{"branch": 3, "at": "q = (1/5, 0, 0)", "equivalent_wavevectors": 2, "frequency_cm-1": 15, "speed_km_per_s": 3.7, "lifetime_ps": 100, "percent_of_heat": 1.7}, {"branch": 3, "at": "q = (0, 1/17, 1/7)", "equivalent_wavevectors": 4, "frequency_cm-1": 34, "speed_km_per_s": 4.6, "lifetime_ps": 28, "percent_of_heat": 1.6}, {"branch": 3, "at": "q = (0, 1/17, 0)", "equivalent_wavevectors": 2, "frequency_cm-1": 30, "speed_km_per_s": 5.2, "lifetime_ps": 32, "percent_of_heat": 1.4}, {"branch": 3, "at": "q = (1/5, 1/17, 0)", "equivalent_wavevectors": 4, "frequency_cm-1": 34, "speed_km_per_s": 4.9, "lifetime_ps": 22, "percent_of_heat": 1.4}, {"branch": 3, "at": "q = (1/5, 1/17, −1/7)", "equivalent_wavevectors": 4, "frequency_cm-1": 36, "speed_km_per_s": 4.8, "lifetime_ps": 23, "percent_of_heat": 1.4}, {"branch": 2, "at": "q = (0, 1/17, 0)", "equivalent_wavevectors": 2, "frequency_cm-1": 14, "speed_km_per_s": 3.2, "lifetime_ps": 80, "percent_of_heat": 1.3}, {"branch": 2, "at": "q = (0, 0, 1/7)", "equivalent_wavevectors": 2, "frequency_cm-1": 12, "speed_km_per_s": 2.6, "lifetime_ps": 120, "percent_of_heat": 1.2}, {"branch": 3, "at": "q = (1/5, 0, −1/7)", "equivalent_wavevectors": 2, "frequency_cm-1": 21, "speed_km_per_s": 3.5, "lifetime_ps": 62, "percent_of_heat": 1.2}], "heat_capacity_weighted_anharmonic_linewidth_percent_of_frequency": 2.2, "cubic_forces_at_classical_thermal_displacements_percent_of_harmonic": 25, "four_phonon_percent_of_heat_carrying_phonons_scattering": 20, "tunnelling_percent_of_conductivity": 4}, "structure": {"cell": {"a": 15.758, "b": 3.666, "c": 8.907, "beta": 114.42}, "sites": [["Ga", "2a", 0, 0, 0], ["Ga", "2a", 0.0603, 0, 0.418], ["Ga", "2a", 0.296, 0, 0.6751], ["Ga", "2a", 0.6419, 0, 0.8133], ["S", "2a", 0.1999, 0, 0.4146], ["S", "2a", 0.2399, 0, 0.8783], ["S", "2a", 0.5289, 0, 0.5553], ["S", "2a", 0.5967, 0, 0.0264], ["S", "2a", 0.8942, 0, 0.7275], ["S", "2a", 0.9368, 0, 0.1767]], "relaxed_in": "r²SCAN+rVV10", "starting_structure": "a calculated one from the Alexandria database"}, "ground_state": {"method": "r²SCAN+rVV10", "program": "dft", "energy_above_hull_meV_per_atom": 21, "magnetic_order": "none"}, "notes_on_the_results": {"notes": ["The direction of the lowest principal value lies 13° from a.", "The conductivity would be 41% higher without four-phonon scattering, and 3% lower in the relaxation-time approximation. The rise without four-phonon scattering is more than those collisions' share suggests, partly since it rests on modes with little other scattering, which are sampled coarsely.", "Our own correction for the longest sound waves, which phono3py's mesh samples poorly, gives 10% of the conductivity.", "The grains' walls are taken to scatter every phonon. The conductivity in grains includes 0.15 W/(m K) of tunnelling, which was calculated again with the walls' scattering added to the modes' widths. The values by axis within one grain include tunnelling.", "Tunnelling isn't calculated again for the mean values without four-phonon scattering and with one isotope of each element, but is held at 0.14 W/(m K).", "By the fitted force constants, the lowest optical mode at Γ is 63 cm⁻¹, moving the atoms mostly along b, with 74% of its kinetic energy on S (36% on S6 and 32% on S1) and 26% on Ga (12% on Ga2); and the lowest mode of the waves that double the cell, at q = (1, 0, 1/2), is 28 cm⁻¹, with 60% of its kinetic energy on Ga (18% on Ga3 and 18% on Ga1) and 40% on S. Under 40 cm⁻¹ the fit can be off by tens of cm⁻¹, and can hide a weak instability. A mode can be low because its atoms are heavy, so these shares needn't show which atom is held most loosely.", "A separate calculation of its harmonic spectrum, by frozen waves, found no imaginary mode at its own wavevectors.", "The remaining notes are on the crystal's structure and ground state.", "The crystal lies 21 meV per atom above another structure of this formula, a measured one (COD 8101056) in space group Cc."]}, "run_times": {"this_property": ["Drawing of randomly displaced supercells: 2 s on 4 vCPUs (AMD EPYC).", "r²SCAN+rVV10 single point, 120 runs: from 6 s (40 atoms, 2×2×2 k-mesh) to 19 s (50 atoms, 18 k-points) on 16 vCPUs (AMD EPYC), summing to 19 min.", "r²SCAN+rVV10 single point, 26 runs (30 atoms, 2×2×2 k-mesh): 12 to 18 s each on 4 vCPUs (AMD EPYC), summing to 6.2 min.", "r²SCAN DFPT permittivity and Born charges with their ground state (10 atoms, 81 k-points, further k-points of its own for the field's response): 31 s on 16 vCPUs (AMD EPYC).", "phono3py and FourPhonon, phonon Boltzmann transport with three-phonon scattering and randomly sampled four-phonon processes, after a fit of force constants to given forces (10 atoms, 1,190 three-phonon q-points): 7.8 min on 16 vCPUs (AMD EPYC).", "Together these used 7.7 vCPU-hours."]}}